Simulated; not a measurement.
{"fragment": "PH3", "formula": "PH3", "face": "RuAl(100)", "about": "Part of a network of reactions for the thermal atomic layer deposition of RuAl on itself. The slab was cut from the crystal at rev-vdW-DF2's lattice (a = 2.993 Å), and is 8.8 Å thick, with its lowest 57% of atoms held and Al outermost. In rev-vdW-DF2 it had the lowest surface energy of 8 endings of 5 low-index faces that aren't polar, each in its smallest cell, at chemical potentials midway between those of the film's equilibria with its two neighbouring solids. In rev-vdW-DF2's tests of this slab with Cl, CO and an adatom, a finer k-mesh than the energies' moved an energy of adsorption by up to 0.02 eV (0.9%), a wider cell (where the site was the same) by 0.02 eV (0.9%), and more held layers by 0.02 eV (1.2%), where the percentages are of those energies' mean size.", "method": "Plane-wave PAW DFT. rev-vdW-DF2 made the structures and vibrations, from starts that learned potentials proposed, and r²SCAN+rVV10, optB88-vdW and RPBE are single points on those structures. optB88-vdW is close kin to rev-vdW-DF2, so their agreement shows little, and RPBE has no dispersion, so it binds large fragments too weakly. A star marks what is adsorbed. Each fragment is alone in its cell on a clean face, where a film that grows is crowded and rough. Energies are electronic, with no zero-point energy unless they say so. The slab is Al48Ru36, with its lowest 48 atoms held, in a cell of 1.07 nm² by 25 Å, with a dipole correction. Its k-mesh is 2×2 shifted for structures and 3×3 for energies, which are extrapolated from a Gaussian smearing of 0.2 eV. Each energy had a search for lower electronic states. rev-vdW-DF2's also tested for a magnet, and the other methods have spin only where it found one. Free molecules and solids were relaxed in rev-vdW-DF2 too, in cells and meshes of their own, and each method has one cutoff for them and the slab. Atoms count as bonded within 1.22 times the sum of their covalent radii plus 0.1 Å, and hollows of different stacking aren't told apart. Wavenumbers are with the slab held still, so by the reduced mass the stretch of a bond to one of its atoms is too low, by up to about half where that atom is much the lighter.", "search": "The learned potential PET-MAD relaxed 32 starts, which were made by docking it at random sites. It then tried 16 changes to the lowest. Another learned potential relaxed 96 more starts. DFT relaxed 4 of the proposed structures.", "known_errors": ["Against 9 binding energies of H, O and small molecules on Ru, Rh and Ir, derived from measurements, the mean absolute error was 0.33 eV (29% of the mean size) in rev-vdW-DF2, 0.49 (43%) in r²SCAN+rVV10, 0.33 (29%) in optB88-vdW and 0.29 (25%) in RPBE. In rev-vdW-DF2, all of them were too strong. RPBE's error is mostly that of NH₃ and two alkanes, which it binds too weakly or not at all. In rev-vdW-DF2, 7 differences between them of over 0.2 eV (0.61 on average) were 25% off, and 100% had the right sign. So rev-vdW-DF2 missed our pass mark (0.2 eV and 25%, with differences under 50% off and 85% right in sign). Trends between faces are barely tested. No measured case had a halogen, a precursor or a large ligand, or was on Mo or a compound.", "A random 75 early fragments were searched again, about three times as hard and from another seed. In rev-vdW-DF2 that found a state over 0.1 eV lower (3% of a mean formation energy) in 6 of them, by at most 0.8 eV. The larger ones among them had had about 50 to 65 starts on PET-MAD, where later ones have 112."], "first_starts_that_became_something_else_on_PET-MAD": {"PH2* + H*": 2}, "adsorption_energy_eV": {"reaction": "PH3(g) → PH3*", "rev-vdW-DF2": -0.71, "r²SCAN+rVV10": -0.79, "optB88-vdW": -0.62, "RPBE": -0.14, "range": "0.65 eV, 115% of their mean size (0.17 eV without RPBE)", "signs": "agree"}, "desorption": {"about": "Whole, by detailed balance with an ideal gas, assuming that every collision sticks with no barrier, on 15 sites a nm². It may react sooner. The adsorbate's atoms vibrate harmonically on a rigid slab, with imaginary modes and those under 50 cm⁻¹ raised to that, which understates the entropy of what is loosely bound.", "°C": [200, 300, 400], "rev-vdW-DF2_zero_point_change_on_adsorbing_eV": -0.01, "free_energy_of_adsorption_at_10_Pa_eV": {"rev-vdW-DF2": [0.47, 0.73, 0.98], "r²SCAN+rVV10": [0.39, 0.65, 0.9], "optB88-vdW": [0.56, 0.82, 1.07]}, "log10_rate_constant_per_s": {"rev-vdW-DF2": [9.2, 10.5, 11.4], "r²SCAN+rVV10": [8.3, 9.8, 10.8], "optB88-vdW": [10.1, 11.3, 12.1], "range": [1.8, 1.5, 1.3]}, "unbound_at_this_structure_or_too_weakly_bound_for_a_rate_in": ["RPBE"]}, "in_rev-vdW-DF2": {"bonded": "P to 4 Al and 1 Ru; H to 1 Al (×2)", "bonds_to_the_slab_Å": {"P1–Ru(s)": [2.51], "P1–Al(s)": [2.52, 2.65, 2.65, 2.78], "H2–Al(s)": [1.74], "H3–Al(s)": [1.74]}, "own_bonds_Å": {"P1–H2": 1.71, "P1–H3": 1.7, "P1–H4": 1.48}, "bader_charge_e": -1.45, "bader_charges_e": {"P1": 0.15, "H2": -0.57, "H3": -0.57, "H4": -0.45}, "work_function_eV": {"clean": 3.36, "with_it": 3.69}, "d_band_centre_of_the_bonded_atoms_when_clean_eV": -1.24, "largest_move_of_a_slab_atom_Å": 0.23, "wavenumbers_cm-1": "173 222 234 541 554 666 820 1011 1144 1329 1404 1875", "poses_and_their_eV_above_it_on_the_structures_mesh": [["P to 4 Al and 1 Ru; H to 1 Al (×2)", 0.0], ["P to 1 Al", 0.15], ["no bond to the slab", 0.51]], "structure_Å": "P1 0.00 0.00 1.47; H2 -0.21 1.68 1.72; H3 0.45 -1.62 1.72; H4 1.34 0.27 2.04; Ru(s) 0.16 0.04 -1.03; Al(s) 0.62 -2.17 0.08; Al(s) -0.26 2.24 0.08; Al(s) 2.33 0.47 0.02; Al(s) -2.05 -0.41 0.05"}, "run_times": ["a search for a fragment's poses with the learned potential PET-MAD (88 atoms): 84 s on 16 vCPUs (AMD EPYC).", "relaxations with a learned potential, and not DFT (88 atoms): 10 s on one shared H100.", "rev-vdW-DF2 relaxation of a slab, 5 runs (84 to 88 atoms): 28 to 105 s each on 16 vCPUs (AMD EPYC).", "rev-vdW-DF2 single point on a slab, with a search for lower electronic states, 3 runs (84 to 88 atoms): 19 to 194 s each on 16 vCPUs (AMD EPYC).", "r²SCAN+rVV10 single point on a slab, with a search for lower electronic states, 2 runs (84 to 88 atoms): 89 to 90 s each on 16 vCPUs (AMD EPYC).", "optB88-vdW single point on a slab, with a search for lower electronic states, 2 runs (84 to 88 atoms): 40 to 42 s each on 16 vCPUs (AMD EPYC).", "RPBE single point on a slab, with a search for lower electronic states, 2 runs (84 to 88 atoms): 21 to 22 s each on 16 vCPUs (AMD EPYC).", "rev-vdW-DF2 force constants of an adsorbate by finite differences in the DFT code (88 atoms): 246 s on 16 vCPUs (AMD EPYC)."]}